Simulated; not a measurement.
{"material": "amorphous SiO₂/largely crystalline HfO₂ with an oxide layer of 75% Tc and 25% Be", "family": "dipole layers between amorphous silica and largely crystalline hafnia", "design": {"dopant": "Be", "codopant": "Tc", "share": 75}, "added_cations_1e14_per_cm2": {"Be": 1.81, "Tc": 5.44}, "method": "Learned potentials made this structure. NEP89 quenched the two films, and PET-MAD relaxed them, and then, with every mass set to 25 u, melted the middle of the stack at 5000 K, held it at 3200 K for 4.5 ps, cooled it to 1400 K in 9 ps and then to 100 K, and relaxed it. r²SCAN at 500 eV (PAW, Γ point, dipole correction) then relaxed it for up to 12 steps, towards 0.12 eV/Å. Atoms tagged 0 stayed where the potentials put them, and those tagged 2 moved as one body. The undoped stacks' and crystalline oxides' values were calculated beforehand in the DFT code, with the same PAW files. A threshold shift is the vacuum step of a blank, which is the same stack with a layer of HfO₂, less this stack's. In trials with Tc alone, no chain of bonds joined the silica to the hafnia in 8 of 11 cells. The shift of such a cell is that of two separate faces with the oxide between them, and not of a bonded gate stack.", "check_against_measurements": "This method missed its check: for six elements, differences between mean shifts were 0.32 V off, where 0.25 was allowed and predicting no change gives 0.44. That supports a large change's direction, and not its size. The other quantities are unchecked. No measured shift was compared for Be. No measured shift was compared for Tc.", "limits": "There is no silicon channel, gate metal or fixed charge, and the layer was put at the interface by hand. The potentials have no explicit long-range electrostatics. PET-MAD's energies favour large dipoles more than r²SCAN's do, so it probably exaggerates differences between layers. The slab's free faces can set its gap. The melt's height is fixed by an assumed volume for each oxide, which the added thickness mostly repeats.", "note": "This is one small glass. Its step scatters from glass to glass by 0.6 to 1.2 V, depending on the layer, so only the mean of many is a prediction. A state's shares are as the DFT code divides it among the atoms, and another division would give other shares.", "zero_of_the_shifts": "The blank only adds HfO₂ to HfO₂, which should shift nothing, yet its vacuum step lies 0.26 ± 0.05 V from that of the stack with no layer, for an unknown cause. So the zero of these shifts is unsure by about that much, and those from the blank were mostly more negative than the measured ones.", "r2SCAN": {"vacuum_step_hafnia_less_silica_eV": -0.668, "slab_gap_eV": 1.254, "highest_filled_state_shares": {"O": 0.92, "Si": 0.0, "Hf": 0.04, "Tc": 0.01, "Be": 0.03}, "lowest_empty_state_shares": {"O": 0.49, "Si": 0.0, "Hf": 0.03, "Tc": 0.48, "Be": 0.0}, "threshold_shift_V": -0.833, "largest_force_left_eV_per_angstrom": 0.128, "dopants": {"Be": {"effective_coordination_number": 2.83, "oxygen_bond_angstrom": 1.521, "share_of_its_oxygens_on_Si": 0.17, "share_of_its_oxygens_on_Hf": 0.33}, "Tc": {"effective_coordination_number": 4.21, "oxygen_bond_angstrom": 1.746, "share_of_its_oxygens_on_Si": 0.11, "share_of_its_oxygens_on_Hf": 0.37}}, "Si_O_Si_bridges": 46, "oxygens_on_one_Si": 4, "O_O_bonds": 0}, "structure_from_the_learned_potentials": {"cell_angstrom": [10.5, 10.5, 31.0], "elements": "O Si O O O O Si O O O Si O O O Si O O Si O Si O Si O O O Si O Si Si O Si Si O O O O Si O O O O O Si O O O O O Si Si Si Si O O O O O O O O Si O O Si Si Si O O Si O Si O O Hf O Hf Hf Hf Hf O Hf O Hf Hf O O Hf O Hf O Hf O Hf O O Hf O O O Hf O Hf O O O O O O O O O O Hf O O O O O O O O O O O Hf Hf Hf O Hf O O Hf O O O O Hf O Hf O Hf O O O O Tc O O O O O Tc O O O Tc Tc O Tc O O Tc O O O Be Be O O O O O O O O", "tags": "0101000010011010010001010111010000100011110111101101010110111110100100111122112212211212121122221111122122211221212221111222122111121211122221211111111111111111111111111111111", "positions_angstrom": [[2.121, 7.28, 5.14], [6.32, 9.204, 9.76], [10.264, 1.556, 7.875], [4.558, 2.505, 13.677], [2.691, 8.242, 7.63], [8.355, 8.876, 6.695], [4.831, 10.38, 6.024], [0.05, 10.174, 5.914], [6.354, 1.23, 12.162], [6.27, 8.581, 8.262], [0.687, 0.964, 6.651], [2.176, 9.385, 11.085], [1.619, 2.544, 9.638], [10.127, 7.461, 5.511], [1.222, 8.09, 11.195], [0.096, 8.623, 7.927], [5.405, 4.219, 6.29], [4.987, 5.181, 10.074], [1.073, 3.748, 7.48], [0.381, 2.865, 8.634], [3.674, 9.359, 5.445], [8.625, 3.124, 10.536], [3.021, 3.514, 5.617], [4.855, 9.061, 10.468], [0.8, 4.905, 5.156], [3.19, 3.319, 13.37], [4.117, 3.772, 10.232], [5.094, 1.054, 13.152], [0.868, 6.426, 5.724], [1.833, 4.805, 10.939], [1.425, 3.586, 5.905], [3.498, 0.993, 8.246], [4.831, 1.484, 5.55], [4.603, 10.494, 7.616], [6.664, 0.284, 9.671], [6.742, 6.724, 6.533], [9.913, 8.779, 6.465], [4.023, 2.496, 7.848], [3.499, 0.735, 9.832], [9.569, 9.357, 16.25], [7.516, 8.66, 10.757], [8.616, 4.171, 11.737], [6.857, 8.356, 6.777], [4.005, 6.261, 10.838], [1.892, 7.074, 12.282], [9.684, 3.587, 9.422], [6.379, 5.304, 10.884], [1.055, 6.288, 7.342], [2.778, 5.81, 11.809], [7.467, 5.272, 12.095], [1.317, 7.613, 8.232], [8.612, 8.182, 11.854], [0.813, 2.128, 5.502], [10.167, 8.461, 11.466], [2.126, 0.716, 7.394], [7.705, 4.06, 15.883], [2.565, 2.603, 12.06], [6.137, 9.443, 5.781], [7.065, 2.852, 10.026], [1.337, 7.304, 9.788], [3.639, 10.048, 10.933], [8.752, 1.541, 11.04], [3.34, 4.911, 13.075], [5.452, 5.758, 6.903], [7.126, 1.373, 10.744], [3.242, 7.932, 6.112], [4.287, 6.706, 6.296], [3.984, 0.187, 12.376], [4.372, 2.923, 6.305], [5.309, 5.519, 8.51], [2.564, 3.386, 10.631], [6.794, 5.003, 13.489], [8.016, 10.273, 18.482], [7.697, 5.956, 20.509], [2.568, 3.418, 23.839], [4.319, 4.833, 24.325], [4.347, 5.868, 20.472], [9.61, 3.499, 21.626], [4.318, 10.08, 24.338], [6.073, 5.945, 24.044], [5.984, 8.441, 21.741], [9.567, 3.415, 23.843], [0.818, 4.83, 24.325], [2.437, 8.265, 21.722], [5.843, 9.793, 20.233], [2.568, 0.693, 24.042], [9.429, 8.498, 21.748], [4.317, 8.706, 25.81], [9.794, 9.336, 18.529], [7.814, 3.457, 25.797], [4.244, 0.581, 20.663], [6.933, 8.942, 16.09], [9.569, 2.164, 25.427], [2.568, 8.666, 23.855], [4.315, 3.461, 25.796], [0.819, 10.078, 24.338], [3.161, 4.206, 19.956], [7.778, 7.29, 22.055], [2.539, 6.857, 20.191], [0.579, 6.421, 19.581], [5.879, 1.766, 20.121], [7.82, 4.83, 24.328], [0.818, 6.264, 25.856], [7.684, 9.859, 22.09], [4.319, 1.022, 25.855], [6.066, 3.42, 23.841], [6.066, 8.668, 23.855], [1.193, 1.707, 22.113], [7.816, 4.594, 22.186], [0.819, 1.02, 25.856], [0.821, 3.459, 25.795], [5.159, 0.242, 17.369], [2.569, 7.411, 25.434], [4.28, 4.614, 22.188], [7.824, 6.264, 25.858], [9.568, 0.687, 24.047], [6.07, 0.693, 24.044], [9.641, 10.119, 20.475], [7.95, 2.146, 21.53], [10.271, 2.089, 20.251], [0.786, 9.813, 22.172], [9.57, 5.943, 24.04], [9.567, 8.664, 23.853], [4.318, 6.266, 25.854], [6.127, 3.155, 21.674], [7.817, 10.078, 24.34], [6.069, 2.168, 25.425], [2.513, 9.803, 20.418], [2.656, 3.256, 21.691], [4.358, 6.11, 18.256], [0.915, 4.357, 22.16], [2.569, 2.169, 25.424], [4.328, 9.834, 22.258], [2.567, 5.945, 24.04], [4.326, 2.046, 22.053], [4.088, 8.047, 16.254], [7.513, 0.508, 20.262], [7.819, 1.019, 25.86], [9.57, 7.411, 25.434], [0.819, 8.706, 25.81], [6.07, 7.414, 25.436], [1.111, 4.933, 18.476], [7.814, 8.705, 25.811], [9.079, 7.666, 19.831], [2.982, 5.572, 15.923], [9.303, 8.287, 14.915], [5.628, 3.582, 17.66], [5.439, 0.206, 14.489], [9.535, 5.037, 20.32], [0.146, 2.268, 16.456], [0.582, 7.337, 21.624], [7.268, 3.951, 17.595], [8.456, 8.909, 13.37], [5.788, 5.848, 15.789], [2.629, 2.944, 17.545], [1.79, 2.237, 16.208], [6.266, 0.003, 16.125], [8.345, 6.64, 12.124], [4.296, 6.405, 16.555], [2.282, 0.652, 16.026], [6.009, 7.102, 20.188], [0.922, 0.649, 20.656], [0.332, 7.903, 14.376], [8.622, 6.84, 15.42], [4.249, 7.303, 21.986], [6.827, 5.009, 14.955], [2.273, 4.069, 18.715], [8.104, 2.748, 18.436], [6.104, 4.592, 20.301], [2.536, 1.729, 20.154], [7.623, 5.494, 18.308], [7.455, 1.184, 16.136], [0.532, 7.823, 18.207], [0.773, 0.289, 18.827], [2.181, 3.119, 14.648]]}, "structure_after_r2SCAN": {"cell_angstrom": [10.5, 10.5, 31.0], "elements": "O Si O O O O Si O O O Si O O O Si O O Si O Si O Si O O O Si O Si Si O Si Si O O O O Si O O O O O Si O O O O O Si Si Si Si O O O O O O O O Si O O Si Si Si O O Si O Si O O Hf O Hf Hf Hf Hf O Hf O Hf Hf O O Hf O Hf O Hf O Hf O O Hf O O O Hf O Hf O O O O O O O O O O Hf O O O O O O O O O O O Hf Hf Hf O Hf O O Hf O O O O Hf O Hf O Hf O O O O Tc O O O O O Tc O O O Tc Tc O Tc O O Tc O O O Be Be O O O O O O O O", "tags": "0101000010011010010001010111010000100011110111101101010110111110100100111122112212211212121122221111122122211221212221111222122111121211122221211111111111111111111111111111111", "positions_angstrom": [[2.121, 7.28, 5.14], [6.334, 9.272, 9.724], [10.264, 1.556, 7.875], [4.583, 2.557, 13.647], [2.691, 8.242, 7.63], [8.355, 8.876, 6.695], [4.831, 10.38, 6.024], [0.05, 10.174, 5.914], [6.317, 1.342, 12.037], [6.27, 8.581, 8.262], [0.687, 0.964, 6.651], [2.238, 9.401, 11.099], [1.625, 2.542, 9.62], [10.127, 7.461, 5.511], [1.25, 8.138, 11.192], [0.096, 8.623, 7.927], [5.405, 4.219, 6.29], [4.98, 5.207, 10.063], [1.073, 3.748, 7.48], [0.381, 2.865, 8.634], [3.674, 9.359, 5.445], [8.618, 3.172, 10.506], [3.021, 3.514, 5.617], [4.902, 9.117, 10.481], [0.8, 4.905, 5.156], [3.216, 3.337, 13.304], [4.119, 3.798, 10.208], [5.162, 1.102, 13.147], [0.868, 6.426, 5.724], [1.828, 4.818, 10.908], [1.425, 3.586, 5.905], [3.498, 0.993, 8.246], [4.831, 1.484, 5.55], [4.603, 10.494, 7.616], [6.647, 0.353, 9.566], [6.742, 6.724, 6.533], [9.913, 8.779, 6.465], [4.023, 2.496, 7.848], [3.517, 0.756, 9.833], [9.469, 9.67, 16.057], [7.572, 8.776, 10.677], [8.549, 4.171, 11.748], [6.857, 8.356, 6.777], [3.987, 6.292, 10.799], [1.88, 7.087, 12.267], [9.715, 3.633, 9.427], [6.386, 5.351, 10.826], [1.055, 6.288, 7.342], [2.767, 5.832, 11.775], [7.501, 5.393, 12.004], [1.317, 7.613, 8.232], [8.656, 8.249, 11.75], [0.813, 2.128, 5.502], [10.216, 8.592, 11.446], [2.126, 0.716, 7.394], [7.347, 4.244, 15.747], [2.583, 2.607, 12.01], [6.137, 9.443, 5.781], [7.087, 2.921, 9.914], [1.339, 7.335, 9.79], [3.684, 10.094, 10.962], [8.728, 1.585, 10.971], [3.369, 4.928, 13.014], [5.452, 5.758, 6.903], [7.106, 1.444, 10.639], [3.242, 7.932, 6.112], [4.287, 6.706, 6.296], [4.023, 0.225, 12.404], [4.372, 2.923, 6.305], [5.309, 5.519, 8.51], [2.568, 3.404, 10.598], [6.811, 5.393, 13.406], [7.516, 10.478, 18.088], [7.164, 6.19, 20.237], [2.038, 3.612, 23.58], [3.789, 5.026, 24.066], [3.838, 6.082, 20.21], [9.02, 3.747, 21.4], [3.788, 10.273, 24.08], [5.543, 6.138, 23.786], [5.461, 8.663, 21.479], [9.037, 3.608, 23.584], [0.288, 5.023, 24.066], [1.921, 8.45, 21.473], [5.341, 10.014, 19.945], [2.038, 0.886, 23.784], [8.893, 8.704, 21.48], [3.787, 8.899, 25.552], [9.366, 9.529, 18.261], [7.284, 3.65, 25.539], [3.711, 0.784, 20.399], [6.954, 9.042, 15.917], [9.039, 2.357, 25.168], [2.038, 8.86, 23.596], [3.785, 3.654, 25.537], [0.289, 10.271, 24.08], [2.67, 4.412, 19.712], [7.253, 7.504, 21.795], [2.021, 7.049, 19.942], [0.066, 6.598, 19.344], [5.356, 1.984, 19.863], [7.29, 5.024, 24.07], [0.288, 6.458, 25.597], [7.162, 10.082, 21.803], [3.789, 1.215, 25.597], [5.535, 3.613, 23.582], [5.536, 8.861, 23.597], [0.848, 1.809, 21.872], [7.267, 4.804, 21.93], [0.289, 1.213, 25.598], [0.291, 3.652, 25.537], [5.073, 0.494, 17.13], [2.039, 7.604, 25.176], [3.775, 4.809, 21.927], [7.294, 6.457, 25.6], [9.038, 0.88, 23.789], [5.54, 0.886, 23.786], [9.088, 10.341, 20.177], [7.424, 2.349, 21.249], [9.763, 2.279, 20.094], [0.198, 10.001, 21.89], [9.04, 6.136, 23.782], [9.036, 8.857, 23.595], [3.788, 6.459, 25.596], [5.584, 3.37, 21.417], [7.287, 10.271, 24.082], [5.539, 2.361, 25.167], [1.996, 9.998, 20.207], [2.162, 3.47, 21.43], [3.865, 6.242, 17.977], [0.38, 4.484, 21.873], [2.039, 2.362, 25.166], [3.826, 10.035, 21.99], [2.037, 6.138, 23.781], [3.799, 2.241, 21.783], [3.902, 8.35, 16.134], [6.976, 0.742, 19.968], [7.289, 1.212, 25.602], [9.04, 7.604, 25.176], [0.289, 8.899, 25.552], [5.54, 7.607, 25.177], [0.612, 5.114, 18.239], [7.284, 8.898, 25.553], [8.558, 7.885, 19.56], [2.567, 6.05, 15.553], [9.197, 8.428, 14.865], [5.18, 3.73, 17.384], [5.65, 0.305, 14.443], [9.0, 5.254, 20.074], [-0.101, 2.384, 16.089], [0.05, 7.531, 21.366], [6.809, 4.122, 17.421], [8.358, 8.896, 13.269], [5.384, 6.012, 15.56], [2.258, 3.161, 17.383], [1.56, 2.333, 16.041], [6.425, 0.166, 16.175], [8.488, 6.673, 11.838], [3.923, 6.686, 16.306], [2.068, 0.746, 16.014], [5.484, 7.331, 19.92], [0.368, 0.869, 20.426], [0.219, 8.071, 14.294], [8.61, 6.995, 15.492], [3.736, 7.504, 21.729], [6.556, 5.267, 14.833], [1.794, 4.282, 18.475], [7.634, 2.948, 18.325], [5.59, 4.799, 20.036], [2.003, 1.935, 19.856], [7.104, 5.708, 18.075], [7.493, 1.446, 15.964], [0.074, 8.028, 17.985], [0.301, 0.495, 18.594], [2.142, 3.17, 14.535]]}, "run_times": ["melt and quench of 2 cells with the learned potential PET-MAD, 64 runs (175 atoms): 2,237 to 7,540 s each on 4 vCPUs (AMD EPYC, Intel Xeon).", "r²SCAN relaxation, 126 runs (175 atoms): 213 to 1,659 s each on 16 vCPUs (AMD EPYC, Intel Xeon).", "HSE06 single point, 3 runs (175 atoms): 982 to 1,616 s each on 16 vCPUs (AMD EPYC, Intel Xeon)."]}